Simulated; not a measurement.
{"material": "amorphous In₅₄Ga₃₇Hf₉ oxide", "nominal_atomic_percent": {"Ga": 14.54, "Hf": 3.54, "In": 21.22, "O": 60.71}, "how_its_cells_were_made": "The learned potential PET-MAD-S 1.6 cooled 6 melts of about 100 atoms (starting temperature 3100 to 4000 K) at 68 to 87 K/ps, with its pressure corrected to DFT's, to 45% of their starting temperature, and then to 300 K in a few ps. VASP, in r²SCAN+rVV10 without spin, then relaxed each glass's atoms and volume at 0 K. Springs kept the hot anions from pairing. So fast a quench leaves more disorder than a real glass has, and the composition may really crystallise or unmix.", "cell": "Number 6 of 6. One cell's values scatter about the glass's.", "atoms_in_the_cell": {"Ga": 15, "Hf": 3, "In": 21, "O": 60}, "structure": {"method": "A learned potential's quench, last relaxed in r²SCAN+rVV10 by our DFT code.", "cubic_cell_side_angstrom": 10.761, "positions_angstrom": {"Ga": [[5.94, 2.34, 6.16], [4.97, 2.76, 2.95], [7.49, 6.45, 9.89], [2.37, 2.73, 0.13], [5.97, 10.52, 3.81], [5.8, 0.72, 9.03], [7.88, 3.47, 8.7], [2.08, 0.19, 4.12], [4.84, 8.21, 8.79], [5.19, 7.95, 5.71], [7.35, 10.14, 6.58], [0.76, 1.02, 6.82], [8.34, 4.11, 5.6], [5.32, 4.92, 4.71], [10.46, 7.75, 9.28]], "Hf": [[7.69, 4.89, 2.44], [9.39, 0.26, 9.25], [0.57, 4.51, 7.95]], "In": [[5.21, 4.95, 8.06], [10.31, 9.15, 6.08], [10.72, 10.74, 1.35], [4.86, 7.32, 2.75], [6.8, 9.29, 0.54], [10.64, 2.79, 3.14], [1.67, 8.17, 2.24], [2.31, 4.8, 2.56], [0.26, 6.02, 4.98], [2.14, 10.12, 9.58], [7.56, 1.33, 1.15], [9.95, 6.74, 1.46], [3.89, 0.11, 6.76], [3.78, 10.63, 1.41], [2.42, 6.25, 10.23], [5.38, 4.15, 0.29], [8.15, 6.84, 6.69], [2.54, 7.3, 7.03], [8.44, 8.71, 3.56], [2.65, 3.43, 5.61], [10.11, 3.16, 0.09]], "O": [[2.97, 8.07, 9.15], [6.04, 0.39, 5.58], [6.67, 8.41, 6.76], [5.76, 5.41, 2.84], [0.75, 6.38, 2.96], [6.33, 7.9, 9.82], [8.62, 10.23, 0.23], [5.97, 8.67, 4.08], [0.09, 9.54, 9.49], [7.43, 0.06, 8.3], [1.08, 4.05, 4.23], [4.38, 6.58, 4.74], [0.87, 6.48, 8.52], [9.31, 7.39, 4.98], [1.98, 5.26, 6.53], [3.15, 6.56, 1.7], [4.64, 10.03, 8.72], [1.01, 2.81, 6.9], [3.08, 1.36, 5.22], [3.77, 3.94, 3.84], [7.33, 10.36, 2.54], [7.63, 2.94, 6.87], [6.09, 3.36, 9.24], [0.83, 7.24, 0.3], [9.47, 1.75, 1.8], [7.05, 5.47, 5.42], [9.64, 4.11, 9.0], [4.95, 8.86, 1.36], [0.16, 1.26, 10.27], [6.14, 3.04, 4.45], [6.54, 3.07, 1.81], [4.66, 6.89, 7.45], [7.33, 5.54, 8.28], [4.28, 5.48, 9.85], [5.02, 1.65, 7.63], [1.1, 7.81, 5.69], [4.69, 3.96, 6.34], [9.4, 8.15, 7.73], [1.11, 3.46, 1.36], [3.72, 8.95, 6.15], [3.12, 1.11, 10.55], [8.56, 10.01, 5.22], [1.15, 1.1, 2.8], [1.9, 9.78, 0.86], [1.76, 4.01, 9.61], [2.09, 0.21, 7.76], [0.7, 10.73, 5.3], [8.07, 6.94, 2.43], [5.92, 0.5, 0.1], [4.81, 0.91, 2.9], [10.3, 8.92, 2.38], [9.77, 5.03, 6.45], [2.93, 9.54, 3.28], [9.05, 7.21, 10.35], [8.89, 3.86, 3.88], [8.37, 2.06, 9.94], [9.44, 4.65, 1.41], [9.91, 0.4, 7.36], [7.05, 5.32, 0.46], [3.77, 3.37, 1.32]]}}, "density": {"method": "The volume that VASP's r²SCAN+rVV10 gave after the learned potential's quench.", "known_error": "It was 4% from the measured density (root mean square) in 45 oxide glasses and dense films.", "g_per_cm3": 6.6}, "thermal_conductivity": {"method": "Calculated by the harmonic theory of Allen and Feldman, in r²SCAN+rVV10 without spin, by our plane-wave PAW DFT code. That relaxed the cell's atoms again at its volume, to 0.003 eV/Å, and found its force constants by perturbation theory, at 500 eV and Γ. They were interpolated to 4×4×4 wavevectors, with the long-ranged forces of the Born charges. A mode's diffusivity sums its couplings to the others by the heat flux, and we gave that sum's delta function a Gaussian's standard deviation of 1 meV, which is four spacings of the lower half of the modes. The modes have Bose–Einstein statistics, and the structure is frozen at every temperature. Anharmonicity, the long free paths of sound waves, any electrons' heat and a film's interfaces are left out.", "known_error": "It usually reads low, and it failed its check on films. For about 55 bulk oxide glasses at room temperature, it gave a median 0.8 of the measured value, and 0.65 to 1.1 for eight in ten. About a quarter of those were measured as diffusivities, which we multiplied by our own heat capacities. For 19 oxide and nitride films the median was 0.8 too, but that range was 0.5 to 1.6, and it predicted the changes between one laboratory's films no better than assuming none. In–Zn and In–Ga–Zn oxides read 0.45 to 0.75, and no oxide of Hf or Zr could be checked. Other temperatures are nearly unchecked, and the cold values can be much lower still, as Si₃N₄'s was at 100 K.", "at_300_k_w_per_m_k": 0.817, "along_x_y_and_z_at_300_k_w_per_m_k": [0.8, 0.81, 0.84], "by_temperature_w_per_m_k": {"100 K": 0.439, "150 K": 0.588, "200 K": 0.693, "250 K": 0.766, "300 K": 0.817, "400 K": 0.879, "500 K": 0.912, "600 K": 0.932}}, "dielectric_response": {"method": "Perturbation theory in r²SCAN+rVV10 by our DFT code, on a shifted 2×2×2 mesh, with the ions' part from the harmonic modes at Γ. One soft mode can dominate that part in a cell.", "known_error": "These weren't themselves checked against measurements. In 356 oxide cells both constants were a median 2% above those of a method in VASP, whose static constant erred by about 25% against measured oxides. That one was 1.6 to 1.8 times too high for five of nine films with much La or Zr, and only 0.4 to 0.6 of the four highest measured constants, those of Nb₂O₅, SrTa₂O₆, LaLuO₃ and a bismuth borate.", "electronic_dielectric_constant": 4.13, "static_dielectric_constant": 14.8, "mean_born_charges_e": {"Ga": 3.01, "Hf": 5.0, "In": 3.26, "O": -2.14}}, "run_times": ["r²SCAN+rVV10 relaxation, perturbation theory with a field and Allen–Feldman sums in our DFT code (99 atoms): 618 s on 16 vCPUs (AMD EPYC)."]}